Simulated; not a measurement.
{"formula": "BaV6O11", "space_group": "P6_3mc", "property": "the elastic constants, and the bulk, shear and Young's moduli", "method": {"name": "small strains, starting from the crystal as relaxed in PBEsol", "program": "our DFT code", "run_in": "PBEsol", "as_run": ["Our DFT code strained the relaxed crystal, in PBEsol."], "by_quantity": ["elastic constant C₁₁, elastic constant C₁₂, elastic constant C₁₃, elastic constant C₃₃, elastic constant C₄₄, elastic constant C₆₆: PBEsol; in the listed cell's axes, as a mean over any domains of the calculated P6_3mc structure"], "in_general": "The cell is strained slightly along each independent direction, its atoms are relaxed, and the elastic constants are read from the stresses, in the ground state's own method and magnetic order. The moduli are Hill's means for a dense polycrystal at 0 K. They say how a perfect crystal gives at first, and nothing of when it yields or breaks. Our DFT code, VASP or ABINIT gives the forces and stresses, and our own scripts fit the constants to them. Outside our DFT code they also relax the atoms, and they correct VASP's stress for its cutoff.", "caveats": ["The ground state's runs didn't search the filling of the open d or f shell, so a state of lower energy, perhaps with a gap, may have been missed."]}, "notes": ["Our DFT code strained the relaxed crystal, in PBEsol."], "caution": "Some of these results are doubtful; see the notes after them.", "values": {"bulk_modulus_in_GPa": 198, "shear_modulus_in_GPa": 93, "Young's_modulus_in_GPa": 242}, "structure": {"cell": {"a": 5.666, "c": 13.278}, "sites": [["Ba", "2b", "1/3", "2/3", 0], ["V", "2a", 0, 0, 0.0948], ["V", "2a", 0, 0, 0.3902], ["V", "2b", "1/3", "2/3", 0.4641], ["V", "6c", 0.4797, 0.5203, 0.7373], ["O", "2b", "1/3", "2/3", 0.3236], ["O", "2b", "1/3", "2/3", 0.6375], ["O", "6c", 0.1526, 0.8474, 0.4904], ["O", "6c", 0.1688, 0.8312, 0.1623], ["O", "6c", 0.17, 0.83, 0.8229]], "relaxed_in": "PBEsol", "starting_structure": "a calculated one from the Materials Project"}, "notes_on_the_results": {"notes": ["Elastic constants in GPa (atoms relaxed under strains of about 2%, x along a and y in the plane of a and b, averaged over magnetic domains): C₁₁ = 364, C₁₂ = 161, C₁₃ = 134, C₃₃ = 243, C₄₄ = 94.2.", "A polycrystal, by Hill's mean: bulk modulus 198 GPa, shear modulus 93.3 GPa, Young's modulus 242 GPa, Poisson's ratio 0.30.", "A strain moves atoms by up to 0.07 Å, so a constant may depend on the strain's size."]}, "run_times": {"this_calculation": ["Our DFT code, PBEsol relaxation in a fixed cell for the elastic constants, 7 runs (36 atoms, 400 k-points, spin-polarised): from 22 min (5 steps) to 2.1 h (10 steps) on 16 vCPUs, summing to 9.3 h.", "Our DFT code, PBEsol single point for the elastic constants (36 atoms, 400 k-points, spin-polarised): 3.6 min on 16 vCPUs (AMD EPYC).", "Together these used 150 vCPU-hours."]}}